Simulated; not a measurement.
{"formula": "BaSm2PtO5", "space_group": "P4/mbm", "property": "infrared spectrum", "method": {"name": "r²SCAN, from the harmonic vibrations at Γ and the Born charges", "program": "our DFT code", "known_error": "In our tests of r²SCAN on 200 measured infrared and Raman lines of 41 crystals, half of the frequencies were within 1.6% and nine in ten within 7%, soft ones worst, but no intensity was compared with a measurement; none of those tests used our PAW files with 4f in the core."}, "notes": ["By symmetry, the optical modes are 3A1g + 2B1g + 3B2g + 4Eg, seen in Raman spectra alone; 5A2u + 10Eu, seen in infrared spectra alone; and 3A1u + 2A2g + 4B1u + B2u, seen in neither.", "Only a few kinds of bond are examined in naming a mode's motion, so it may also stretch others.", "The lines are at their harmonic, transverse frequencies. Stability away from Γ wasn't calculated. Intensities are areas, averaged over directions and for a mole of the formula as it's written. A relative one has the largest as 100, and is null where symmetry forbids the line. Brackets give the direction of the field that is absorbed. Only the main shares of the kinetic energy are given.", "The values leave out spin–orbit coupling.", "The remaining notes are on the crystal's structure and ground state.", "Sm is calculated as trivalent, with its 4f electrons held in the core, so their moment and levels are left out. Its PAW file is pslibrary's, regenerated with an added f projector that was set by agreement with VASP.", "Sm's empty 4f level may really lie below the conduction band, and narrow the gap.", "The gap in r²SCAN is usually too narrow, unless a real 4f level lies inside it.", "With spin–orbit coupling a gap in r²SCAN is usually too narrow, so it needn't be nearer the real one than the gap without.", "The ground state's values with spin–orbit coupling are our DFT code's without it, plus the changes that VASP finds in r²SCAN, since our DFT code can't add it with our PAW files that hold 4f electrons in the core."], "caution": "Some of these results are doubtful; see the notes after them.", "values": {"infrared_active_lines": 15, "strongest_line_cm-1": 596, "its_intensity_km_per_mol": 1504, "total_intensity_km_per_mol": 7063, "highest_polar_longitudinal_frequency_cm-1": 702, "lines": [{"frequency_cm-1": 80, "symmetry": "B1g", "relative_intensity": null, "raman_active": true, "kinetic_energy": "Sm 100%"}, {"frequency_cm-1": 81, "symmetry": "A1u", "relative_intensity": null, "raman_active": false, "kinetic_energy": "Ba 99%"}, {"frequency_cm-1": 81, "symmetry": "A2u (∥ c)", "relative_intensity": 14, "raman_active": false, "kinetic_energy": "Ba 74%, Pt 17%"}, {"frequency_cm-1": 85, "symmetry": "Eu (⊥ c)", "relative_intensity": 3, "raman_active": false, "kinetic_energy": "Ba 73%, Pt 23%"}, {"frequency_cm-1": 94, "symmetry": "Eu (⊥ c)", "relative_intensity": 3, "raman_active": false, "kinetic_energy": "Ba 74%, Sm 23%"}, {"frequency_cm-1": 108, "symmetry": "Eu (⊥ c)", "relative_intensity": 19, "raman_active": false, "kinetic_energy": "Pt 57%, Ba 26%", "motion": "shifts PtO₄ groups"}, {"frequency_cm-1": 110, "symmetry": "B1u", "relative_intensity": null, "raman_active": false, "kinetic_energy": "Sm 93%"}, {"frequency_cm-1": 118, "symmetry": "Eg", "relative_intensity": null, "raman_active": true, "kinetic_energy": "Sm 90%"}, {"frequency_cm-1": 137, "symmetry": "Eu (⊥ c)", "relative_intensity": 21, "raman_active": false, "kinetic_energy": "Pt 47%, Sm 45%"}, {"frequency_cm-1": 137, "symmetry": "B1u", "relative_intensity": null, "raman_active": false, "kinetic_energy": "Pt 80%", "motion": "shifts PtO₄ groups"}, {"frequency_cm-1": 140, "symmetry": "A1u", "relative_intensity": null, "raman_active": false, "kinetic_energy": "O 100%"}, {"frequency_cm-1": 158, "symmetry": "A1g", "relative_intensity": null, "raman_active": true, "kinetic_energy": "Sm 100%"}, {"frequency_cm-1": 163, "symmetry": "A2g", "relative_intensity": null, "raman_active": false, "kinetic_energy": "Sm 83%, O 17%"}, {"frequency_cm-1": 173, "symmetry": "Eu (⊥ c)", "relative_intensity": 2, "raman_active": false, "kinetic_energy": "Sm 65%, Pt 20%"}, {"frequency_cm-1": 175, "symmetry": "Eg", "relative_intensity": null, "raman_active": true, "kinetic_energy": "O 91%", "motion": "turns PtO₄ groups"}, {"frequency_cm-1": 181, "symmetry": "A2u (∥ c)", "relative_intensity": 5, "raman_active": false, "kinetic_energy": "Sm 41%, Pt 36%, O 19%"}, {"frequency_cm-1": 225, "symmetry": "B1g", "relative_intensity": null, "raman_active": true, "kinetic_energy": "O 100%", "motion": "turns PtO₄ groups"}, {"frequency_cm-1": 225, "symmetry": "Eu (⊥ c)", "relative_intensity": 100, "raman_active": false, "kinetic_energy": "O 84%", "motion": "bends PtO₄ groups"}, {"frequency_cm-1": 233, "symmetry": "B2g", "relative_intensity": null, "raman_active": true, "kinetic_energy": "Sm 98%"}, {"frequency_cm-1": 243, "symmetry": "Eg", "relative_intensity": null, "raman_active": true, "kinetic_energy": "O 100%", "motion": "turns PtO₄ groups"}, {"frequency_cm-1": 255, "symmetry": "B2u", "relative_intensity": null, "raman_active": false, "kinetic_energy": "O 100%", "motion": "bends PtO₄ groups"}, {"frequency_cm-1": 268, "symmetry": "A2u (∥ c)", "relative_intensity": 32, "raman_active": false, "kinetic_energy": "O 82%"}, {"frequency_cm-1": 286, "symmetry": "A2g", "relative_intensity": null, "raman_active": false, "kinetic_energy": "O 83%, Sm 17%", "motion": "turns PtO₄ groups"}, {"frequency_cm-1": 316, "symmetry": "Eu (⊥ c)", "relative_intensity": 21, "raman_active": false, "kinetic_energy": "O 92%", "motion": "bends PtO₄ groups"}, {"frequency_cm-1": 330, "symmetry": "Eu (⊥ c)", "relative_intensity": 42, "raman_active": false, "kinetic_energy": "O 97%", "motion": "stretches Sm–O"}, {"frequency_cm-1": 357, "symmetry": "B1u", "relative_intensity": null, "raman_active": false, "kinetic_energy": "O 93%", "motion": "bends PtO₄ groups"}, {"frequency_cm-1": 357, "symmetry": "A1u", "relative_intensity": null, "raman_active": false, "kinetic_energy": "O 99%"}, {"frequency_cm-1": 358, "symmetry": "A2u (∥ c)", "relative_intensity": 40, "raman_active": false, "kinetic_energy": "O 87%", "motion": "bends PtO₄ groups"}, {"frequency_cm-1": 368, "symmetry": "A1g", "relative_intensity": null, "raman_active": true, "kinetic_energy": "O 100%", "motion": "bends PtO₄ groups"}, {"frequency_cm-1": 380, "symmetry": "B2g", "relative_intensity": null, "raman_active": true, "kinetic_energy": "O 99%", "motion": "bends PtO₄ groups"}, {"frequency_cm-1": 425, "symmetry": "Eu (⊥ c)", "relative_intensity": 1, "raman_active": false, "kinetic_energy": "O 99%", "motion": "stretches Sm–O"}, {"frequency_cm-1": 583, "symmetry": "B1u", "relative_intensity": null, "raman_active": false, "kinetic_energy": "O 91%", "motion": "stretches Pt–O antisymmetrically"}, {"frequency_cm-1": 596, "symmetry": "A2u (∥ c)", "relative_intensity": 100, "raman_active": false, "kinetic_energy": "O 93%", "motion": "stretches Pt–O antisymmetrically"}, {"frequency_cm-1": 654, "symmetry": "Eu (⊥ c)", "relative_intensity": 69, "raman_active": false, "kinetic_energy": "O 94%", "motion": "stretches Pt–O antisymmetrically"}, {"frequency_cm-1": 661, "symmetry": "Eg", "relative_intensity": null, "raman_active": true, "kinetic_energy": "O 100%", "motion": "stretches Pt–O antisymmetrically"}, {"frequency_cm-1": 716, "symmetry": "A1g", "relative_intensity": null, "raman_active": true, "kinetic_energy": "O 100%", "motion": "stretches Pt–O symmetrically"}, {"frequency_cm-1": 728, "symmetry": "B2g", "relative_intensity": null, "raman_active": true, "kinetic_energy": "O 99%", "motion": "stretches Pt–O symmetrically"}]}, "structure": {"cell": {"a": 6.683, "c": 5.915}, "sites": [["Ba", "2a", 0, 0, 0], ["Sm", "4h", 0.1734, 0.6734, 0.5], ["Pt", "2d", 0, 0.5, 0], ["O", "2b", 0, 0, 0.5], ["O", "8k", 0.3603, 0.8603, 0.256]], "relaxed_in": "r²SCAN", "starting_structure": "a measured one from the Crystallography Open Database"}, "ground_state": {"method": "r²SCAN", "program": "our DFT code", "energy_above_hull_meV_per_atom": 0, "magnetic_order_without_4f_moments": "none"}, "notes_on_the_results": {"notes": ["The second strongest line, at 225 cm⁻¹, is 100% as strong as the strongest, so a small error could make them change places.", "The Born charges, as means over directions and each element's atoms, are 2.89 for Ba, 4.29 for Sm, 0.82 for Pt and −2.46 for O. A line's dipole needn't follow from the mean Born charges, since their principal values run from −1.33 to 2.46 for Pt and from −3.59 to −1.71 for O.", "The remaining notes are on the crystal's structure and ground state.", "The ground state's band edges weren't searched for again with spin–orbit coupling, so its gap with that may be too wide."]}, "run_times": {"this_property": ["Our DFT code, r²SCAN DFPT Γ-point phonons, permittivity and Born charges with their ground state (18 atoms, 36 k-points, 128-point k-mesh for the field's response in a reduced basis): 4.1 min on 16 vCPUs (AMD EPYC)."]}}